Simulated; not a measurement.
{"formula": "Mn2FeCuN", "space_group": "P4/mmm", "property": "magnetocrystalline anisotropy and orbital moments", "method": {"name": "r²SCAN with spin–orbit coupling, in the projected form, by second variation, summed by tetrahedra, without the spins' canting", "program": "dft", "known_error": "On 20 ferromagnetic metals in our tests, given their measured structures and orders, it had the measured easy direction for 16 and the anisotropy constant within a factor of two for 10, but another order can reverse its sign. r²SCAN has no unique form for spins that can tilt. On 60 random magnets with small cells, in the DFT code but with smearing, older PAW data and coarser k-meshes, the spin–orbit part in its multicollinear form, which we trust less, differed from the projected form's by a median of 21%, and had the other sign for 6."}, "notes": ["The anisotropy is for 0 K, and includes the dipolar energy. We haven't tested the orbital moments against measurements.", "The remaining notes are on the crystal's structure and ground state.", "r²SCAN can give a metal moments that are too large, or that the real one lacks, and can choose the wrong order.", "r²SCAN's large moments on Mn made several metals' volumes over 5% too large in our tests.", "r²SCAN puts the magnetic metals Cr, Fe and Co too low in energy beside many of their compounds, so this crystal's energy above the hull may be too high."], "caution": "The crystal's structure or ground state is in some doubt; see the notes after the results.", "structure": {"cell": {"a": 3.951, "c": 3.739}, "sites": [["Mn", "2e", 0, 0.5, 0.5], ["Fe", "1a", 0, 0, 0], ["Cu", "1c", 0.5, 0.5, 0], ["N", "1b", 0, 0, 0.5]], "relaxed_in": "r²SCAN", "starting_structure": "a calculated one from the Alexandria database"}, "values": {"anisotropy_constant_MJ_per_m3": -1.03, "anisotropy_energy_meV_per_magnetic_atom": -0.13, "easy_plane_at_right_angles_to": "c", "direction_is_clear_of_the_k_point_error": true, "field_that_turns_it_out_of_the_plane_T": 1.3, "spin_magnetisation_T": 1.93, "orbital_moments_μB": {"spins along c": {"Mn": 0.006, "Fe": 0.053, "Cu": 0.015, "N": -0.002}, "spins along a": {"Mn": 0.012, "Fe": 0.052, "Cu": 0.017, "N": -0.003}}}, "ground_state": {"method": "r²SCAN", "program": "dft", "energy_above_hull_meV_per_atom": 102, "magnetic_order": "ferromagnetic", "kind_of_order_is_decided_in_this_method": false}, "notes_on_the_results": {"notes": ["Spin–orbit coupling is added to the collinear state by second variation. In r²SCAN the spin moments within atomic spheres are Mn 3.16, Fe 2.44, Cu 0.07 μB. The magnetic atoms are taken to be those of Mn and Fe.", "The spins lie in the plane at right angles to c. Along c they cost 0.125 meV per magnetic atom more, so K = −1.03 MJ/m³, to within about 0.01 from the k-points and how they are summed.", "In meV per magnetic atom, the energy along a less that along c is made of −0.110 from spin–orbit coupling in second variation with smearing, −0.002 from removing the smearing and −0.014 from the dipolar fields between the atoms (without a sample's shape). Half the change in each element's spin–orbit energy is Mn +0.034, Fe −0.120, Cu −0.022, N −0.002. That splits what two elements cause together equally between them, and would add up to the first part if second order were exact.", "Orbital moments are means over a site's atoms, projected on orthogonalised (Löwdin) atomic orbitals, in second variation, and positive where parallel to the atom's spin.", "As a magnet it has no easy axis, and so no magnetic hardness.", "The dipolar part is summed over the spin density of the run without spin–orbit coupling. It leaves out each atom's field on itself, taking an atom to be all the points that lie nearest to it. With touching spheres as the atoms, it would be −0.012 meV per magnetic atom, in place of −0.014.", "In its projected form, r²SCAN sees the spin density only along the direction that is being tested, so a tilt of the spins away from that direction has no exchange field. Symmetry lets the spins cant when they lie along some of these directions. The projected form leaves out the energy of that canting, which can exceed the whole anisotropy, and reverse its sign.", "The finest k-mesh has 5,488 points. The directions' energies are summed on it by tetrahedra, which have no smearing but converge more slowly with the k-mesh. The density, the spin and orbital moments and the elements' shares have a Gaussian smearing of 0.1 eV. The PAW data and the cutoff, of 561 eV, are the defaults of the DFT code.", "The remaining notes are on the crystal's structure and ground state.", "The magnetic order is undecided, since the lowest states are too close to rank with confidence."]}, "run_times": {"this_property": ["r²SCAN single point (5 atoms, 686 k-points, spin-polarised): 17 s on 4 vCPUs (Intel Xeon).", "NumPy and SciPy, dipolar sum over the spin density: 2 s on 4 vCPUs (Intel Xeon).", "r²SCAN single point with force-theorem magnetic anisotropy, continued from the converged state (5 atoms, 686 k-points, 5,488-point k-mesh for the non-self-consistent bands, spin-polarised): 1.8 min on 4 vCPUs (Intel Xeon).", "Together these used 8.3 vCPU-minutes."]}}